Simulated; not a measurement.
{"formula": "KSr(CO3)F", "space_group": "P-6m2", "property": "Pockels effect", "method": {"name": "r²SCAN perturbation theory for χ⁽²⁾, the Raman tensors, the Born charges and the vibrations at Γ, in a clamped cell at 0 K and at low optical frequency", "program": "The DFT code, with our own scripts for combining those by Veithen, Gonze and Ghosez's formula", "known_error": "In our tests on ten bulk crystals with gaps over 1.5 eV in r²SCAN, a main entry was typically 16% from the measured one and 0.6 to 1.3 times it, but three or four times off against films of AlN and GaN, and other entries were rougher."}, "notes": ["r is in Voigt's notation, with x along a and z along c. Symmetry gives the entries that aren't listed, and all change sign in the inverted crystal.", "Each largest value is over all polarisations of the light and directions of the field. The field's sense, which isn't given, is the one that makes r positive, and its parts' signs follow that.", "A field E changes the refractive index n by −n³rE/2.", "The remaining notes are on the crystal's structure and ground state.", "The gap in r²SCAN is typically 20 to 30% too narrow, by our tests."], "values": {"largest_r_pm_per_V": 4.89, "largest_n3r_pm_per_V": 17.7, "largest_n3r_over_the_permittivity_along_the_field_pm_per_V": 1.33, "of_the_largest_r": {"light_polarised": "along a", "field": "at θ = 90° from z and φ = 90° from x", "electrons_part_pm_per_V": 1.4, "ions_part_pm_per_V": 3.49, "clamped_permittivity_along_the_field": 13.3, "vibrations_that_give_most": [{"frequency_cm-1": 66, "part_pm_per_V": 2.31, "kinetic_energy": "70% on F and 30% on K"}, {"frequency_cm-1": 202, "part_pm_per_V": 1.12, "kinetic_energy": "50% on O, 38% on Sr and 12% on C"}]}, "r_pm_per_V": {"r22": -4.89}, "electrons_parts_pm_per_V": {"r22": -1.4}, "ions_parts_pm_per_V": {"r22": -3.49}, "refractive_indices_for_light_polarised": {"across c": 1.535, "along c": 1.427}}, "structure": {"cell": {"a": 5.247, "c": 4.71}, "sites": [["K", "1a", 0, 0, 0], ["Sr", "1d", "1/3", "2/3", 0.5], ["C", "1f", "2/3", "1/3", 0.5], ["O", "3k", 0.8086, 0.1914, 0.5], ["F", "1c", "1/3", "2/3", 0]], "relaxed_in": "r²SCAN", "starting_structure": "a measured one from the Crystallography Open Database"}, "ground_state": {"method": "r²SCAN", "program": "dft", "energy_above_hull_meV_per_atom": 8, "magnetic_order": "none"}, "notes_on_the_results": {"notes": ["The electrons' response keeps r²SCAN's own gap, which is about 4.7 eV on its k-mesh, though a mesh can miss the band edges. The cell is clamped, as above its acoustic resonances, so the part that a piezoelectric strain adds is left out.", "The product n³r is largest for about the same light and field as r.", "The ratio of n³r to the clamped permittivity along the field is largest for about the same light and field as r."]}, "run_times": {"this_property": ["r²SCAN DFPT Raman tensors and χ⁽²⁾ with their ground state (7 atoms, 36 k-points, 5×5×5 k-mesh for the density and further k-points of its own for the field's response): 33 s on 16 vCPUs (Intel Xeon).", "r²SCAN DFPT Γ-point phonons, permittivity and Born charges with their ground state (7 atoms, 5×5×5 k-mesh, further k-points of its own for the field's response): 36 s on 4 vCPUs (Intel Xeon).", "Together these used 11 vCPU-minutes."]}}